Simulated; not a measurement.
{"formula": "Mg2Ag2Sn", "space_group": "P4/mbm", "property": "Bader charges", "method": {"name": "r²SCAN, with Bader's analysis of the density", "program": "our DFT code", "known_error": "In our tests on over 100 crystals, our DFT code's and VASP's mean charges of an element differed by 0.01 e in the median, and by about 0.3 e at most, in perchlorates, where our DFT code's match a calculation with all the electrons."}, "notes": ["A Bader charge is not an oxidation state: in a salt it's usually smaller, and in an alloy it also counts how the atoms share the space.", "Our own script averages the atoms' charges, and gives any maximum of the density on a bond between two like atoms of a non-metal or metalloid to those atoms.", "Electrons between the atoms, as in an electride, count as an atom's unless the density has a maximum there.", "The values leave out spin–orbit coupling."], "values": {"mean_charges_e": {"Mg": 1.56, "Ag": -1.32, "Sn": -0.48}, "mean_basin_volumes_Å3": {"Mg": 6.6, "Ag": 28.2, "Sn": 30.2}}, "structure": {"cell": {"a": 7.802, "c": 3.28}, "sites": [["Mg", "4g", 0.1661, 0.6661, 0], ["Ag", "4h", 0.3705, 0.8705, 0.5], ["Sn", "2b", 0, 0, 0.5]], "relaxed_in": "r²SCAN", "starting_structure": "a calculated one from the Alexandria database"}, "ground_state": {"method": "r²SCAN", "program": "our DFT code", "energy_above_hull_meV_per_atom": 77, "magnetic_order": "none"}, "run_times": {"this_property": ["Our DFT code, r²SCAN single point with Bader charges (10 atoms, 450 k-points): 21 s on 4 vCPUs (AMD EPYC)."]}}